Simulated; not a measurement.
{"property": "adsorption energy", "adsorbate": "RuCpEt(CO)2", "adsorbate_name": "dicarbonyl(cyclopentadienyl)(ethyl)ruthenium", "adsorbate_formula": "C9H10O2Ru", "surface": "bare Ru(0001)", "series": ["Adsorption of compounds of Ru on bare Ru(0001), changing the ligands", "Adsorption of RuCpEt(CO)2 on the close-packed faces of bare metals, changing the metal", "Adsorption of RuCpEt(CO)2 on the metals, nitrides and oxides that meet in selective deposition, changing the surface", "Adsorption of RuCpEt(CO)2 on Ru(0001), changing how the surface is ended"], "definition": "The energy of the slab with one adsorbate, less those of the relaxed clean slab and the free adsorbate, so that a negative one means binding. It has no zero-point, thermal or spin–orbit term.", "method": "Plane-wave PAW DFT, with a dipole correction and Gaussian smearing of 0.2 eV, extrapolated to none. r²SCAN+rVV10 relaxed the slabs at a cutoff of 570 eV with a shifted 2×2 mesh, and their energies are single points with a shifted 3×3 mesh. rev-vdW-DF2 and vdW-DF2 each relaxed the lowest structure and its references again, with no search of its own (so a looser form may be lower in it) and with the slab scaled to its own lattice, at 510 eV (570 for vdW-DF2). The free adsorbate is in a box, at Γ with 0.01 eV of smearing, relaxed from a conformer that the learned potential OrbMol chose. The DFT code's cutoffs are the middle of a smooth edge, and its single points have its search for lower electronic states. The slab's runs have no spin, and that with the adsorbate was tested for a magnetic state.", "slab": "The slab was cut from the bulk crystal, with 4 atomic layers. The lowest 2 are held at the bulk's places. Its cell has 64 Ru, and one adsorbate on one side, which is 0.99 per nm².", "search": "The learned potential PET-MAD with D3 and another learned potential proposed poses from 240 starts and 48 further moves. DFT took a few steps in 16 trials, and went on to relax 7. The search was for the whole molecule, and didn't look for its reactions, whose products may lie much lower. A further search with PET-MAD, from 80 more starts, let the molecule's ligands slip on its metal, and DFT's trials include its best whole poses. Starts were put in contact, so a barrier may lie between the gas and a structure here.", "known_errors": "Against 16 measured energies of NH₃ and small organic molecules on Cu, Ag, Au and Pt, r²SCAN+rVV10 failed our check. It missed them by 0.22 eV on average (31% of their mean), always binding too strongly, and changes between like cases by 0.22 eV (42%). The other methods' errors in the energies were 11% in rev-vdW-DF2, 34% in vdW-DF2 and 55% in RPBE (4 cases). None of those adsorbates had Ru. Against the RPA on its own structures, on Cu, Ru, Mo and TiN, r²SCAN+rVV10 bound molecules more strongly by 0.42 eV on average (44%, in 38 cases), and atoms and radicals by 0.45 eV (12%, in 17). rev-vdW-DF2 did so by 21% and 13%. In 70 random cases, two searches that were at least as thorough as this one differed by over 0.05 eV in five (by up to 1.2 eV, or about 50%), and in a sixth only one of them found a minimum with the molecule whole. So a lower structure is missed in a few per cent or more. In 25 cases, 1.3 to 2 times the area moved the energy by 0.02 eV on average (1%), and 0.19 at most. On ten metallic faces two more held layers moved CO's and O's energies by 0.06 eV on average (2%), and by 0.13 at most.", "adsorption_energy_eV": {"r²SCAN+rVV10": -3.24, "rev-vdW-DF2": -2.8, "vdW-DF2": -1.11}, "agreement": "The 3 functionals agree on the sign. They span 2.13 eV, or 66% of r²SCAN+rVV10's value.", "lower_product_from_another_start": {"about": "So in r²SCAN+rVV10 the whole adsorbate is at best metastable. The barrier to this wasn't calculated and may be high, and other products may lie lower.", "binding": "It is split into C8H10ORu (bonded to the surface's Ru) and CO (bonded to the surface's Ru). Within the adsorbate 1 Ru–C bond opened.", "energy_from_the_same_zero_eV": {"r²SCAN+rVV10": -3.71, "rev-vdW-DF2": -3.29, "vdW-DF2": -1.68}}, "log10_of_the_desorption_rate_per_s": {"about": "Only an estimate, which takes the binding energy for the barrier. Its prefactor of 1e16 per second is assumed, and could be off by two or three powers of ten. Each 0.1 eV of error in the energy is about another, and r²SCAN+rVV10 mostly binds too strongly, so the true rate is probably higher, and may lie outside the range. A reaction may come first.", "150 °C": {"r²SCAN+rVV10": -23, "range_over_the_functionals": [-23, 3]}, "300 °C": {"r²SCAN+rVV10": -12, "range_over_the_functionals": [-12, 6]}}, "in_r²SCAN+rVV10": {"geometry": {"about": "A bond here is a distance within 0.4 Å of the sum of two covalent radii, or 0.3 Å with H.", "binding": "2 of its C are each bonded to 3 Ru of the surface; 2 of its O are each bonded to 1 Ru of the surface.", "bonds_to_the_surface": {"adsorbate C (which had bonds to 1 O and 1 Ru) to surface Ru": {"ang": [2.04, 2.13, 2.21, 2.23, 2.25, 2.53], "bond_index_ICOBI": [0.58, 0.46, 0.27, 0.37, 0.24, 0.18]}, "adsorbate O (which had bonds to 1 C) to surface Ru": {"ang": [2.13, 2.17], "bond_index_ICOBI": [0.3, 0.27]}}, "height_of_its_lowest_C_over_the_outermost_Ru_ang": 1.56, "its_most_changed_bonds_free_and_adsorbed_ang": {"Ru–C": [[1.847, 1.993], [1.847, 1.985], [2.154, 2.226], [2.298, 2.233]], "C–O": [[1.152, 1.254], [1.152, 1.242]], "C–C": [[1.418, 1.439], [1.433, 1.414], [1.413, 1.423], [1.434, 1.424]]}, "largest_move_in_the_slab_but_for_H_ang": {"Ru": 0.15}, "shortest_distance_to_its_periodic_images_ang": 5.09}, "parts_of_the_energy_eV": {"straining_the_slab": 0.34, "straining_the_adsorbate": 2.87, "between_its_periodic_images_without_the_slab": -0.02, "joining_the_two_in_those_shapes": -6.43}, "rVV10's_term_within_the_whole_eV": -1.11, "bader_charges_e": {"net_on_the_adsorbate's_atoms": -0.93, "at_its_closest_bonds_before_and_after": {"adsorbate O (which had bonds to 1 C)": [-1.2, -1.14], "adsorbate C (which had bonds to 1 O and 1 Ru)": [0.98, 0.46], "surface Ru": [-0.06, 0.07]}}, "dipole_of_the_free_adsorbate_debye": 3.34, "work_function_clean_and_covered_eV": [5.15, 3.98], "d_band_centre_of_the_clean_site_from_the_fermi_level_eV": {"Ru": -1.59}, "other_relaxed_structures": [{"binding": "2 of its C are each bonded to 3 Ru of the surface; 2 of its O are each bonded to 1 Ru of the surface; 1 of its H is bonded to 1 Ru of the surface.", "closest_bonds": ["adsorbate C (which had bonds to 1 O and 1 Ru) to surface Ru, 2.07 Å", "adsorbate C (which had bonds to 1 O and 1 Ru) to surface Ru, 2.13 Å"], "energy_from_the_same_zero_eV": -3.2}, {"binding": "2 of its C are each bonded to 2 Ru of the surface; its Ru is bonded to 1 Ru of the surface; 2 of its O are each bonded to 1 Ru of the surface.", "closest_bonds": ["adsorbate C (which had bonds to 1 O and 1 Ru) to surface Ru, 1.92 Å", "adsorbate C (which had bonds to 1 O and 1 Ru) to surface Ru, 1.98 Å"], "energy_from_the_same_zero_eV": -3.18}, {"binding": "2 of its C are each bonded to 2 Ru of the surface; its Ru is bonded to 1 Ru of the surface; 1 of its O is bonded to 1 Ru of the surface; 1 of its O is bonded to 2 Ru of the surface.", "closest_bonds": ["adsorbate C (which had bonds to 1 O and 1 Ru) to surface Ru, 1.95 Å", "adsorbate C (which had bonds to 1 O and 1 Ru) to surface Ru, 1.99 Å"], "energy_from_the_same_zero_eV": -3.17}], "structure": {"about": "In Å, from the slab's nearest atom, with z along the outward normal.", "cell_ang": [[10.788, 0.0, 0.0], [-5.394, 9.343, 0.0], [0.0, 0.0, 27.0]], "adsorbate": ["Ru 0.20 1.47 2.36", "C 1.37 2.00 4.20", "C 2.35 1.65 3.25", "C 2.16 0.29 2.89", "C 1.07 -0.23 3.66", "C 0.58 0.83 4.46", "H 1.25 2.97 4.67", "H 3.10 2.31 2.83", "H 2.80 -0.30 2.24", "H 0.68 -1.23 3.60", "H -0.24 0.75 5.17", "C -1.41 3.36 4.43", "C -1.61 2.29 3.38", "H -2.40 3.72 4.74", "H -0.86 4.22 4.05", "H -0.92 2.99 5.33", "H -2.26 2.66 2.59", "H -2.08 1.40 3.79", "C 0.14 3.26 1.49", "O 0.16 4.41 1.99", "C -1.25 0.37 1.57", "O -2.27 -0.17 2.03"], "nearest_atoms_of_the_slab": ["Ru 0.00 0.00 0.00", "Ru -0.01 4.80 -0.09", "Ru 1.39 2.41 -0.01", "Ru -2.75 0.03 -0.08", "Ru -1.35 2.40 0.06", "Ru 2.67 0.07 -0.08", "Ru 4.06 2.40 -0.10", "Ru -1.35 -2.32 -0.11", "Ru -4.06 2.41 -0.09", "Ru 4.03 -2.25 -0.10", "Ru 2.73 4.74 -0.11", "Ru 1.35 -2.29 -0.10", "Ru -2.73 4.74 -0.09", "Ru -4.05 -2.28 -0.11", "Ru 5.37 0.06 -0.10", "Ru 0.00 3.15 -2.13", "Ru -1.33 0.84 -2.13"]}}, "as_the_other_functionals_relaxed_it": {"rev-vdW-DF2": {"lattice_longer_by_percent": 0.5, "bond_from_its_C_to_Ru_ang": 2.07}, "vdW-DF2": {"lattice_longer_by_percent": 3.6, "binding": "2 of its C are each bonded to 1 Ru of the surface; 2 of its O are each bonded to 1 Ru of the surface.", "bond_from_its_C_to_Ru_ang": 2.03}}, "orbital_levels_from_the_vacuum_eV": {"about": "An empty level within 1.2 eV of the vacuum is left out.", "r²SCAN+rVV10": {"free_adsorbate": {"highest_filled": -5.7, "lowest_empty": -1.58}}}, "runs_below": "They are those on the slab with its adsorbate, and any that ran out of memory. The references' had like inputs, and are left out with their warnings. The first steps were stopped after six on purpose, which the DFT code can call a failure.", "run_times": ["relaxations with a learned potential, and not DFT (86 atoms): 35 s on one shared H100.", "search for poses with the learned potential PET-MAD-S 1.6.0 and D3, 2 runs (86 atoms): 1,095 to 1,314 s each on 16 vCPUs (AMD EPYC).", "r²SCAN+rVV10 first steps from several poses in the DFT code, 5 runs (86 atoms): 440 to 1,176 s each on 8 vCPUs (AMD EPYC, Intel Xeon).", "r²SCAN+rVV10 relaxation, 8 runs (86 atoms): 361 to 2,445 s each on 8 vCPUs (AMD EPYC, Intel Xeon).", "r²SCAN+rVV10 single point (86 atoms): 1,473 s on 16 vCPUs (AMD EPYC).", "r²SCAN+rVV10 single point, 4 runs (86 atoms): 445 to 652 s each on 8 vCPUs (AMD EPYC).", "rev-vdW-DF2 relaxation, 2 runs (86 atoms): 728 to 806 s each on 8 vCPUs (AMD EPYC).", "rev-vdW-DF2 single point, 2 runs (86 atoms): 135 to 165 s each on 8 vCPUs (AMD EPYC).", "vdW-DF2 relaxation, 2 runs (86 atoms): 487 to 965 s each on 8 vCPUs (AMD EPYC).", "vdW-DF2 single point, 2 runs (86 atoms): 151 to 161 s each on 8 vCPUs (AMD EPYC)."]}